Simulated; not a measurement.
{"formula": "Cs2NaAl3F12", "space_group": "R-3m", "property": "surface energy and band edges", "of": {"face": "(0 1 -1 2)", "terminations": ["2 F, with F at 0.55 Å beneath it as cut", "Cs, with 2 F at 0.11 Å beneath it as cut"]}, "method": {"name": "r²SCAN on a slab, with HSE06 for the band edges that are marked so", "program": "dft", "known_error": "In our tests on ten faces, ionisation energies were on average 0.4 eV off in HSE06 and 0.8 in r²SCAN, and up to 1.1 and 1.7 too low (MgO), and seven faces' affinities 0.3 and 0.4 eV off on average, and up to 0.9 and 1.2; the surface energy is untested."}, "notes": ["The band edges are the crystal's own, and leave out the face's states in the gap, which either side may hold.", "The cut breaks 19.5 Cs–F (3.03 to 3.55 Å), 3.9 Al–F (1.83 Å) and 3.9 Na–F (2.28 Å) bonds per nm², for the two new faces together.", "The slab's two sides differ, so its energy and stress are their means, and any pair of numbers is in the order of the terminations.", "The slab is bare and stoichiometric. A learned potential (PET-OMat) chose its cut and starting positions, from which r²SCAN relaxed it, with its middle held. A reconstruction may have been missed.", "The remaining notes are on the crystal's structure and ground state.", "The gap of a halide in r²SCAN is typically 25 to 35% too narrow, by our tests."], "caution": "Some of these results are doubtful; see the notes after them.", "structure": {"cell": {"a": 7.026, "c": 18.229}, "sites": [["Cs", "6c", 0, 0, 0.3785], ["Na", "3a", 0, 0, 0], ["Al", "9d", 0.5, 0, 0.5], ["F", "18h", 0.1251, 0.8749, 0.173], ["F", "18h", 0.1545, 0.8455, 0.9295]], "relaxed_in": "r²SCAN", "starting_structure": "a measured one from the Crystallography Open Database", "slab": {"atoms": 72, "thickness_A": 20.2, "surface_cell": {"a": 7.03, "b": 7.31, "gamma": 90.0}}}, "values": {"mean_surface_energy_J_per_m2": 0.58, "ionisation_energy_eV": [9.21, 8.04], "electron_affinity_eV": [1.06, -0.11], "ionisation_energy_hse06_eV": [10.35, 9.16], "electron_affinity_hse06_eV": [0.9, -0.29], "filled_surface_states_above_valence_top_eV": 0.6, "mean_tensile_surface_stress_averaged_over_directions_N_per_m": 0.2, "outer_atoms_move_out_from_slab_middle_A": [{"F": 0.3}, {"Cs": -0.3}]}, "ground_state": {"method": "r²SCAN", "program": "dft", "energy_above_hull_meV_per_atom": 0, "magnetic_order": "none"}, "notes_on_the_results": {"notes": ["Relaxing moves Cs atoms by up to 1.5 Å, so the values are of a face that has rearranged, and may no longer end as it was cut.", "The slab's lowest empty level lies 0.6 eV below the crystal's conduction band. It isn't counted as a state of the face, since it is bound by under 0.7 eV, if at all, and so probably spreads into the vacuum.", "The gap is wider than any in our tests, so the band edges may be off by more than in those.", "Another cut of this face gives 0.53 J/m², as the mean of its two sides."]}, "run_times": {"this_property": ["The learned potential PET-OMat, first guess at the structure, which DFT may not use (18 atoms): 9 s on 4 vCPUs (AMD EPYC).", "The learned potential PET-OMat, screening and relaxations of candidate slabs, 4 runs (at most 128 atoms): from 3.3 min (1 face) to 12 min (12 faces) on 16 vCPUs (AMD EPYC), summing to 25 min.", "r²SCAN relaxation in a fixed cell, 8 runs (cell with vacuum): from 45 s (54 atoms, 9 k-points, 12 steps) to 82 s (90 atoms, 6 k-points, 9 steps) on 16 vCPUs (AMD EPYC), summing to 7.5 min.", "r²SCAN single point, 18 runs: from 14 s (54 atoms, 4 k-points, cell with vacuum) to 5.4 min (108 atoms, 40 k-points, cell with vacuum) on 16 vCPUs (AMD EPYC), summing to 16 min.", "r²SCAN single point, 7 runs: from 10 s (18 atoms, 42 k-points) to 36 s (72 atoms, 2 k-points, cell with vacuum) on 4 vCPUs (AMD EPYC), summing to 2.4 min.", "r²SCAN single point with band energies, 4 runs (cell with vacuum): from 54 s (72 atoms, 9 k-points, bands at 16 k-points) to 87 s (90 atoms, 6 k-points, bands at 14 k-points) on 16 vCPUs (AMD EPYC), summing to 5.0 min.", "r²SCAN single point with band energies, 2 runs (18 atoms, bands at 1 k-point): 6 s (25 k-points) and 7 s (3×3×3 k-mesh) on 4 vCPUs (AMD EPYC).", "HSE06 single point with band energies (18 atoms, 25 k-points, bands at 2 k-points): 14 s on 16 vCPUs (AMD EPYC).", "HSE06 single point, 3 runs (cell with vacuum): from 37 s (72 atoms, 2 k-points) to 53 s (54 atoms, 4 k-points) on 16 vCPUs (AMD EPYC), summing to 2.2 min.", "Together these used 15 vCPU-hours.", "These runs were for 6 cuts of its faces together."]}}